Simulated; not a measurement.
{"formula": "ScTe3", "space_group": "P2_1/m", "property": "one free layer's structure and bands, and the energy to peel it off the crystal", "method": {"name": "r²SCAN+rVV10", "program": "dft", "known_error": "In our tests its exfoliation energies lay within the wide scatter of measurements for three crystals and 35% under the one measurement for a fourth, and of gapless layers only graphene has been compared, whose work function it put 0.3 eV too low."}, "notes": ["The layer's values leave out spin–orbit coupling.", "The shortest contact between the crystal's layers is Te–Te.", "The layer was relaxed with about 14 Å of vacuum between its images, keeping its symmetry, and wasn't tested for distortions or unstable vibrations. Its cell is converged to about 0.3% by its stress, with any steps made between relaxations in fixed cells.", "The space group and the ground state are the bulk crystal's, as are the sizes of the errors in the later notes, though their warnings about the method hold for the layer too."], "caution": "The crystal's structure or ground state is in some doubt; see the notes after the results.", "structure": {"free_layer": {"layer_group_in_its_standard_setting": "p2_1/m11", "cell": {"a": 3.747, "b": 5.999, "gamma": 90.0}, "columns": ["element", "x", "y", "height_Å"], "atoms": [["Sc", 0.75, 0.2542, -1.634], ["Sc", 0.25, 0.7458, 1.634], ["Te", 0.25, 0.4553, -3.747], ["Te", 0.25, 0.0065, -3.394], ["Te", 0.75, 0.7435, -0.586], ["Te", 0.25, 0.2565, 0.586], ["Te", 0.75, 0.9935, 3.394], ["Te", 0.75, 0.5447, 3.747]], "relaxed_in": "r²SCAN+rVV10"}, "bulk_crystal": {"cell": {"a": 5.986, "b": 3.756, "c": 10.731, "beta": 97.5}, "sites": [["Sc", "2e", 0.2166, 0.25, 0.3465], ["Te", "2e", 0.0683, 0.25, 0.8199], ["Te", "2e", 0.6233, 0.25, 0.8482], ["Te", "2e", 0.7303, 0.25, 0.4445]], "relaxed_in": "r²SCAN+rVV10", "starting_structure": "a calculated one from the Alexandria database"}}, "values": {"exfoliation_energy_meV_per_Å2": 21.0, "exfoliation_energy_meV_per_atom": 59, "layer_band_gap_eV": 0.0, "layer_states_at_fermi_level_per_eV_per_atom": 0.27, "layer_work_function_eV": 5.22, "layer_magnetic_order": "none", "layer_thickness_between_outermost_nuclei_Å": 7.49, "layer_strain_when_freed_percent": {"least": -0.2, "greatest": 0.2}, "layer_spacing_in_the_crystal_Å": 10.64, "shortest_contact_between_layers_Å": 4.19}, "ground_state": {"method": "r²SCAN+rVV10", "program": "dft", "energy_above_hull_meV_per_atom": 99, "magnetic_order": "none"}, "notes_on_the_results": {"notes": ["The remaining notes are on the crystal's structure and ground state.", "Another structure of this formula, one built by analogy with a form of LuTe₃, in space group Cmcm, lies 10 meV per atom below the crystal."]}, "run_times": {"this_property": ["r²SCAN+rVV10 single point, 10 runs (8 atoms): from 10 s (150 k-points, cell with vacuum) to 37 s (1,050 k-points) on 16 vCPUs (AMD EPYC), summing to 3.6 min.", "r²SCAN+rVV10 relaxation in a fixed cell, 4 runs (8 atoms, 150 k-points, cell with vacuum): from 16 s to 18 s (both of those: 5 steps) on 16 vCPUs (AMD EPYC), summing to 67 s.", "r²SCAN+rVV10 single point with band energies (8 atoms, 150 k-points, bands at 157 k-points, cell with vacuum): 17 s on 16 vCPUs (AMD EPYC).", "Together these used 80 vCPU-minutes."]}}